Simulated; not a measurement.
{"formula": "Cs3(NH3)4F3", "space_group": "I-43d", "property": "electronic permittivity and Born charges", "method": {"name": "HSE06 perturbation theory, with the ions held, on the structure from r²SCAN", "program": "dft", "known_error": "In our tests of HSE06 on 19 crystals without moments, the electronic permittivity was typically 2% from the measured one, and at worst 35% too low, but no tested crystal was molecular or hydrogen-bonded."}, "notes": ["The indices and the reflectance, at normal incidence, hold well below the gap and above the vibrations, and the polarisability is by Clausius and Mossotti's relation.", "Tensors have x along a and y in the plane of a and b, and a Born tensor is that of the atom at its site's listed position, with a row for each direction of the field.", "The structure's stability wasn't tested in HSE06.", "The remaining notes are on the crystal's structure and ground state.", "The gap in r²SCAN is typically 20 to 30% too narrow, by our tests."], "values": {"electronic_permittivity": 2.28, "refractive_index": 1.51, "principal_refractive_indices": [1.509, 1.509, 1.509], "birefringence": 0.0, "reflectance_below_the_gap": 0.041, "electronic_polarisability_Å3_per_formula_unit": 19.3, "electronic_permittivity_tensor": [[2.28, 0, 0], [0, 2.28, 0], [0, 0, 2.28]], "born_charges_e": [{"site": "Cs", "mean": 1.3, "tensor": [[1.29, 0, 0], [0, 1.31, 0], [0, 0, 1.31]]}, {"site": "N", "mean": -0.96, "tensor": [[-0.96, 0.02, 0.02], [0.02, -0.96, 0.02], [0.02, 0.02, -0.96]]}, {"site": "H", "mean": 0.34, "tensor": [[0.37, 0.06, -0.2], [0.08, 0.21, -0.05], [-0.14, 0, 0.43]]}, {"site": "F", "mean": -1.38, "tensor": [[-1.57, 0, 0], [0, -1.28, 0.01], [0, -0.01, -1.28]]}]}, "structure": {"cell": {"a": 10.267}, "sites": [["Cs", "12a", 0.375, 0, 0.25], ["N", "16c", 0.0968, 0.0968, 0.0968], ["H", "48e", 0.0195, 0.0591, 0.1471], ["F", "12b", 0.875, 0, 0.25]], "relaxed_in": "r²SCAN", "starting_structure": "a calculated one from the Materials Project"}, "ground_state": {"method": "r²SCAN", "program": "dft", "energy_above_hull_meV_per_atom": 0, "magnetic_order": "none"}, "run_times": {"this_property": ["HSE06 single point (44 atoms, 2×2×2 k-mesh): 19 s on 16 vCPUs (Intel Xeon).", "HSE06 DFPT permittivity and Born charges with their ground state (44 atoms, 2×2×2 k-mesh, further k-points of its own for the field's response): 57 s on 32 vCPUs (Intel Xeon).", "Together these used 35 vCPU-minutes."]}}